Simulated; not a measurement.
{"formula": "Er2Mo3O10(SeO3)2·H2O", "space_group": "P2_1/m", "property": "effective masses", "method": {"name": "r²SCAN without spin–orbit coupling or phonons, as the bare bands' conductivity masses, averaged over each edge's carriers at 300 K", "program": "Our DFT code and BoltzTraP2 26.3.1"}, "notes": ["A carrier's mass is the harmonic mean over directions.", "The distance to the next band is the least at one k-point, among the states within 0.1 eV of the edge.", "A density-of-states mass gives the effective density of states at 300 K, and can lie under the conductivity mass where a band isn't parabolic.", "Real 4f levels, which are left out, can lie within the gap, and then take the place of a band edge.", "Values are capped at 50 mₑ. A heavier mass is only rough, and the interpolation's noise can make it far too light.", "Coordinates of k are in the reciprocal axes of the conventional cell.", "The remaining notes are on the crystal's structure and ground state.", "Er is calculated as trivalent, with its 4f electrons held in the core, so their moment and levels are left out. Its PAW file is pslibrary's, regenerated with an added f projector that was set by agreement with VASP.", "The gap in r²SCAN is typically 20 to 30% too narrow, by our tests."], "caution": "Some of these results are doubtful; see the notes after them.", "values": {"electron_mass_mₑ": 2.0, "electron_masses_by_direction_mₑ": {"along b": 0.67, "along a": 26, "normal to the ab plane": "over 50"}, "electron_density_of_states_mass_mₑ": 6.6, "effective_density_of_conduction_states_at_300_K_per_cm3": 4.2e+20, "conduction_bottom_at": "zone-boundary point k = (0.5, 0.5, 0)", "distance_to_the_next_conduction_band_eV": 0.0, "hole_mass_mₑ": 4.7, "hole_masses_by_direction_mₑ": {"along a": 2.9, "along b": 3.5, "normal to the ab plane": "over 50"}, "hole_density_of_states_mass_mₑ": 4.1, "effective_density_of_valence_states_at_300_K_per_cm3": 2.1e+20, "valence_top_at": "zone-boundary point k = (0.5, 0, 0)", "distance_to_the_next_valence_band_eV": 0.16}, "structure": {"cell": {"a": 6.721, "b": 7.171, "c": 14.084, "beta": 99.53}, "sites": [["Er", "2e", 0.116, 0.25, 0.039], ["Er", "2e", 0.7551, 0.25, 0.6232], ["Mo", "2e", 0.6321, 0.25, 0.1668], ["Mo", "4f", 0.2905, 0.0042, 0.6365], ["H", "4f", 0.2509, 0.1431, 0.8559], ["Se", "2e", 0.2412, 0.25, 0.3082], ["Se", "2e", 0.7087, 0.25, 0.8837], ["O", "2e", 0.1995, 0.25, 0.8877], ["O", "2e", 0.2993, 0.25, 0.1963], ["O", "2e", 0.4097, 0.25, 0.6295], ["O", "2e", 0.4761, 0.25, 0.0552], ["O", "2e", 0.7302, 0.25, 0.3238], ["O", "2e", 0.788, 0.25, 0.7767], ["O", "2e", 0.8744, 0.25, 0.1373], ["O", "4f", 0.0471, 0.0741, 0.6433], ["O", "4f", 0.1494, 0.573, 0.0549], ["O", "4f", 0.2675, 0.5675, 0.5177], ["O", "4f", 0.3794, 0.0604, 0.356], ["O", "4f", 0.3769, 0.5048, 0.7859]], "relaxed_in": "r²SCAN", "starting_structure": "a measured one from the Crystallography Open Database"}, "ground_state": {"method": "r²SCAN", "program": "our DFT code", "energy_above_hull_meV_per_atom": 0, "magnetic_order_without_4f_moments": "none"}, "notes_on_the_results": {"notes": ["Electrons, whose edge lies at the zone-boundary point k = (0.5, 0.5, 0): 0.67 mₑ along b, 26.1 along a and over 2900 normal to the ab plane, with a harmonic mean of 1.96. Their density-of-states mass, with all bands and valleys, is 6.56 mₑ. Two bands meet at the edge, to within 5 meV.", "Holes, whose edge lies at the zone-boundary point k = (0.5, 0, 0): 2.91 mₑ along a, 3.49 along b and 210 normal to the ab plane, with a harmonic mean of 4.72. Their density-of-states mass, with all bands and valleys, is 4.15 mₑ. At the edge's own wavevector, the next band lies 0.40 eV lower. Among the states within 0.1 eV of the edge, that vertical distance falls to about 0.16 eV."], "on_the_method": {"known_error": "We have no test on bands as narrow as its holes', whose masses depend strongly on the functional, and whose real carriers often hop as small polarons."}}, "run_times": {"this_property": ["Our DFT code, r²SCAN single point with band energies, 6 runs (52 atoms, 18 k-points): from 11 s (bands at 2 k-points) to 2.9 min (bands at 320 k-points) on 16 vCPUs (AMD EPYC), summing to 10 min.", "BoltzTraP2, band interpolation and Boltzmann transport (52 atoms, 6 bands, 449 irreducible k-points): 3 s on 4 vCPUs (AMD EPYC).", "Together these used 2.7 vCPU-hours."]}}